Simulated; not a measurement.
{"formula": "Sr4N2HBr", "space_group": "R-3m", "property": "spin–orbit splittings at the band edges", "method": {"name": "r²SCAN with spin–orbit coupling", "program": "dft", "known_error": "In our tests on 11 semiconductors with no atom heavier than tellurium, r²SCAN's split-off energies were typically 5% under the measured ones (in Carrier and Wei, arXiv:cond-mat/0403409), while its gaps are usually too narrow, and its spin splittings have had only one test against measurement (Sakano et al., arXiv:1205.3005)."}, "notes": ["The bands, and so the gap, were made self-consistent with spin–orbit coupling, with no atom moved.", "The crystal has an inversion, which with time reversal keeps every level twofold, so no band's spins are split.", "Coordinates of k are in the reciprocal axes of the conventional cell.", "The remaining notes are on the crystal's structure and ground state.", "The gap in r²SCAN is typically 20 to 30% too narrow, by our tests."], "structure": {"cell": {"a": 3.873, "c": 40.898}, "sites": [["Sr", "6c", 0, 0, 0.1091], ["Sr", "6c", 0, 0, 0.3768], ["N", "6c", 0, 0, 0.257], ["H", "3a", 0, 0, 0], ["Br", "3b", 0, 0, 0.5]], "relaxed_in": "r²SCAN", "starting_structure": "a calculated one, made by putting other elements into a structure from the Materials Project or the Crystallography Open Database and relaxing it with the learned potential PET-OMat"}, "values": {"r²SCAN_gap_without_the_coupling_eV": 2.27, "r²SCAN_gap_with_the_coupling_eV": 2.26, "valence_top_at": "zone-boundary point k = (0.5, 0, 0.5)", "conduction_bottom_at": "zone-boundary point k = (0.5, 0, 0.5)", "valence_spin_splitting_meV": 0, "valence_spin_splitting_coefficient_α_eV_Å": 0, "conduction_spin_splitting_meV": 0, "conduction_spin_splitting_coefficient_α_eV_Å": 0}, "ground_state": {"method": "r²SCAN", "program": "dft", "energy_above_hull_meV_per_atom": 4, "magnetic_order": "none"}, "notes_on_the_results": {"notes": ["Without the coupling, neither edge is a threefold level that lies clear of the other bands, so no split-off energy is given."]}, "run_times": {"this_property": ["r²SCAN+SOC single point with band energies (8 atoms, 64 k-points, with a search for the band edges over many further k-points): 4 s on 16 vCPUs (AMD EPYC)."]}}